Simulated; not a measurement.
{"formula": "K3Na(SO3)2", "space_group": "P-3m1", "property": "Bader charges", "method": {"name": "r²SCAN, with Bader's analysis of the density", "program": "our DFT code", "known_error": "In our tests on over 100 crystals, our DFT code's and VASP's mean charges of an element differed by 0.01 e in the median, and by about 0.3 e at most, in perchlorates, where our DFT code's match a calculation with all the electrons."}, "notes": ["A Bader charge is not an oxidation state: in a salt it's usually smaller, and in an alloy it also counts how the atoms share the space.", "Our own script averages the atoms' charges, and gives any maximum of the density on a bond between two like atoms of a non-metal or metalloid to those atoms.", "The remaining notes are on the crystal's structure and ground state.", "The gap in r²SCAN is typically 20 to 30% too narrow, by our tests."], "structure": {"cell": {"a": 5.721, "c": 6.859}, "sites": [["K", "1a", 0, 0, 0], ["K", "2d", "1/3", "2/3", 0.3306], ["Na", "1b", 0, 0, 0.5], ["S", "2d", "1/3", "2/3", 0.8018], ["O", "6i", 0.1917, 0.8083, 0.7127]], "relaxed_in": "r²SCAN", "starting_structure": "a calculated one from the Alexandria database"}, "values": {"mean_charges_e": {"K": 0.86, "Na": 0.9, "S": 2.56, "O": -1.43}, "mean_basin_volumes_Å3": {"K": 19.3, "Na": 8.3, "S": 14.9, "O": 16.4}}, "ground_state": {"method": "r²SCAN", "program": "our DFT code", "energy_above_hull_meV_per_atom": 81, "magnetic_order": "none"}, "run_times": {"this_property": ["Our DFT code, r²SCAN single point with Bader charges (12 atoms, 243 k-points): 13 s on 4 vCPUs (Intel Xeon)."]}}